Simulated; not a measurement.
{"formula": "LaAlGe", "space_group": "I4_1md", "property": "dilute substitutional solute", "of": {"solute": "Hf"}, "method": {"name": "r²SCAN supercell, relaxed in a fixed cell and corrected for its strain", "program": "dft", "known_error": "In pure non-magnetic metals, plain r²SCAN missed 22 measured heats of solution by 0.13 eV on average and up to 0.5, 32 changes of volume by 0.6 Å³ and up to 3.8, with transition metals' the worst, and 18 bindings with a vacancy by 0.07 eV and up to 0.2, and all three heats at saturation were 0.3 to 0.7 eV too high; no compound was checked."}, "notes": ["One atom of Hf took the place of one of La or Al or Ge in a supercell of 54 atoms that repeats every 11.9 Å, and the atoms were relaxed in the fixed cell. Each of three unlike sites was calculated."], "caution": "Some of these results are doubtful; see the notes after them.", "values": {"replaces": "La", "heat_of_solution_from_its_element_eV": 0.54, "chemical_potential_of_the_replaced_atom_for_that_heat_from_its_element_eV": -2.07, "heat_of_solution_at_saturation_eV": 1.78, "change_of_volume_Å3_per_solute_atom": -17.0}, "structure": {"cell": {"a": 4.377, "c": 14.759}, "sites": [["La", "4a", 0, 0, 0], ["Al", "4a", 0, 0, 0.4167], ["Ge", "4a", 0, 0, 0.5837]], "relaxed_in": "r²SCAN", "starting_structure": "a measured one from the Crystallography Open Database"}, "ground_state": {"method": "r²SCAN", "program": "dft", "energy_above_hull_meV_per_atom": 0, "magnetic_order": "none"}, "notes_on_the_results": {"notes": ["Its heat of solution on La is 0.54 eV, counted from hcp Hf (space group P6_3/mmc). That is for the growth of the host that favours the solute most, with a chemical potential, counted from the element at 0 K, of −2.07 eV for La, in equilibrium with solid LaAl₂Ge₂ from the Materials Project. The heat would be 1.44 eV on Al and 2.46 eV on Ge, in the growth that favours each. So those differences needn't be site preferences. The Hf prefers the site of La to that of Al by 1.42 eV where the host is grown poorest in La, the site of Al to that of La by 0.02 eV where it is poorest in Al, and the site of Al to that of La by 0.22 eV where it is poorest in Ge. At saturation the heat on La is 1.78 eV, with chemical potentials, counted from the elements at 0 K, of −1.24 eV for Hf and −2.07 eV for La, in equilibrium with solid HfAl₃ from the Materials Project, solid Hf₅Ge₄ from the Materials Project and solid LaAl₂Ge₂ from the Materials Project. The higher the heat at saturation, the less dissolves.", "With the Hf on La, relaxing moves the nearest atoms: 6 Ge by 0.05 Å inwards; 6 Al by 0.11 Å inwards. The Hf stays on the site, and as nearest neighbours has 6 Al at 3.18 to 3.23 Å and 6 Ge at 3.22 to 3.29 Å. By the cell's stress and the host's bulk modulus, each atom of Hf would shrink the crystal by 17.0 Å³, or 72% of a mean atom's volume. For the fixed cell's strain, 0.04 eV has been taken off its energy there. For a large misfit, larger cells changed the heats by up to 0.2 eV in our three tests, and may change them by more. This state has no moments, and no run started with one on the solute.", "On Al the Hf would change the volume by +13.7 Å³, and has 3 Ge at 2.58 Å. On Ge it would change the volume by +12.1 Å³, ends 1.23 Å off the site, and has 3 Al at 2.70 Å, 3 La at 2.81 to 2.95 Å and 1 Ge at 2.95 Å.", "No site between the atoms was calculated. Each cell was relaxed again after the Hf had been pushed 0.3 Å off its place, so that no symmetry could hold it. That lowered the cell's energy by 0.73 eV for the lone Hf on Ge, and the results above are for that form. A lower form may still have been missed. Zero-point motion and the entropy of vibrations are left out."]}, "run_times": {"this_property": ["Choice of a supercell: 2 s on 16 vCPUs (AMD EPYC).", "r²SCAN single point, 3 runs (6 atoms, 1,125 k-points): 16 to 19 s each on 4 vCPUs (AMD EPYC), summing to 51 s.", "r²SCAN single point, 4 runs (54 atoms, 5×5×5 k-mesh): 1.8 to 4.3 min each on 16 vCPUs (AMD EPYC), summing to 10 min.", "r²SCAN relaxation in a fixed cell, 10 runs (54 atoms, 16 k-points): from 30 s (4 steps) to 1.8 min (9 steps) on 16 vCPUs (AMD EPYC), summing to 9.3 min.", "Together these used 5.2 vCPU-hours.", "Its runs, timed or not, include those on the perfect crystal, but not any shared ones behind its elements' energies and its competing phases."]}}